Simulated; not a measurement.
{"formula": "Ni2PtP", "space_group": "Cmcm", "property": "Bader charges", "method": {"name": "r²SCAN, with Bader's analysis of the density", "program": "our DFT code", "known_error": "In our tests on over 100 crystals, our DFT code's and VASP's mean charges of an element differed by 0.01 e in the median, and by about 0.3 e at most, in perchlorates, where our DFT code's match a calculation with all the electrons."}, "notes": ["A Bader charge is not an oxidation state: in a salt it's usually smaller, and in an alloy it also counts how the atoms share the space.", "Our own script averages the atoms' charges, and gives any maximum of the density on a bond between two like atoms of a non-metal or metalloid to those atoms.", "Electrons between the atoms, as in an electride, count as an atom's unless the density has a maximum there.", "The values leave out spin–orbit coupling."], "structure": {"cell": {"a": 3.483, "b": 8.255, "c": 6.612}, "sites": [["Ni", "8f", 0, 0.1472, 0.055], ["Pt", "4c", 0, 0.4469, 0.25], ["P", "4c", 0, 0.735, 0.25]], "relaxed_in": "r²SCAN", "starting_structure": "a calculated one from the Alexandria database"}, "values": {"mean_charges_e": {"Ni": 0.24, "Pt": -0.33, "P": -0.15}, "mean_basin_volumes_Å3": {"Ni": 9.7, "Pt": 16.8, "P": 11.3}}, "ground_state": {"method": "r²SCAN", "program": "our DFT code", "energy_above_hull_meV_per_atom": 0, "magnetic_order": "none"}, "run_times": {"this_property": ["Our DFT code, r²SCAN single point with Bader charges (8 atoms, 1,024 k-points): 48 s on 4 vCPUs (AMD EPYC)."]}}